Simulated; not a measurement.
{"formula": "SrGeOSe2", "space_group": "P2_12_12_1", "property": "orbital make-up of the electronic states", "method": {"name": "r²SCAN, with Löwdin's projections of the states", "program": "our DFT code", "known_error": "In our tests on 61 crystals, our DFT code and VASP agreed within 0.05 eV on a centre and 1 point on a share nine times in ten, but another choice of orbitals often changes a share by 10 to 60% of itself, and typically moves a centre by 0.1 eV, or by 0.3 for an early metal's d and 0.7 for a metal's p."}, "notes": ["Our DFT code projects the states on free atoms' orbitals, made orthogonal by Löwdin's method, and our own script averages over energy, so counts and shares are approximate.", "A shell's centre is the mean energy of the middle 80% of its filled states, over all its element's atoms, and its marks are the means around their 10% and 90% points. Its count includes its share of the bonds, so a formally empty shell has one too.", "Energies are from the valence-band top, and states are counted down to −12 eV, or −17 for Ge 4s. A shell may have gaps between its marks, so its centre is a mean and needn't be a level. Weight in a distant band can pull a mark far out, and the centre too.", "The shares of the highest filled and the lowest empty state are means over any states that are degenerate with them. Those within 0.3 eV can differ, since a flatter band nearby can outweigh that state.", "The rest of the states lies in shells that aren't named, such as most elements' outer s, or in no orbital, as between the atoms. At the lowest empty state it is so large that the named shells are a poor description. Most metals' empty p shells aren't projected on, so their neighbours' counts and shares take in part of that weight.", "The empty d shell of Sr is projected on for the shares, and not for the counts.", "The d shell of Sr is wide enough to take in part of the neighbours' states, so its weight in the filled states can be too high.", "These states are calculated without spin–orbit coupling, which would split Se 4p.", "The remaining notes are on the crystal's structure and ground state.", "The gap in r²SCAN is typically 20 to 30% too narrow, by our tests."], "caution": "Some of these results are doubtful; see the notes after them.", "structure": {"cell": {"a": 4.695, "b": 8.38, "c": 12.666}, "sites": [["Sr", "4a", 0.0816, 0.0668, 0.146], ["Ge", "4a", 0.2325, 0.3393, 0.5671], ["O", "4a", 0.0209, 0.82, 0.0384], ["Se", "4a", 0.0777, 0.2502, 0.7297], ["Se", "4a", 0.079, 0.4132, 0.0324]], "relaxed_in": "r²SCAN", "starting_structure": "a calculated one from the Open Quantum Materials Database"}, "values": {"filled_shells": {"Ge 4s": {"electrons_per_atom": 0.9, "centre_eV": -8.66, "lower_mark_eV": -12.6, "upper_mark_eV": -4.1}, "Ge 4p": {"electrons_per_atom": 1.6, "centre_eV": -5.04, "lower_mark_eV": -11.8, "upper_mark_eV": -1.6}, "O 2p": {"electrons_per_atom": 5.0, "centre_eV": -3.98, "lower_mark_eV": -7.6, "upper_mark_eV": -1.8}, "Se 4p": {"electrons_per_atom": 4.9, "centre_eV": -1.3, "lower_mark_eV": -3.6, "upper_mark_eV": -0.3}}, "shares_within_0.3_eV_of_the_valence_band_top_percent": {"Se 4p": 90, "Sr 4d": 3, "O 2p": 3, "Ge 4p": 2, "the rest": 2}, "shares_within_0.3_eV_of_the_conduction_band_bottom_percent": {"Se 4p": 34, "Ge 4s": 26, "Sr 4d": 4, "O 2p": 3, "Ge 4p": 2, "the rest": 30}, "shares_of_the_highest_filled_state_percent": {"Se 4p": 90, "O 2p": 5, "Ge 4p": 2, "Sr 4d": 1, "the rest": 2}, "shares_of_the_lowest_empty_state_percent": {"Se 4p": 28, "Ge 4s": 23, "O 2p": 3, "Sr 4d": 2, "the rest": 44}}, "ground_state": {"method": "r²SCAN", "program": "our DFT code", "energy_above_hull_meV_per_atom": 0, "magnetic_order": "none"}, "notes_on_the_results": {"notes": ["What a shell has below the lowest energy that is counted, as in the 2s bands of N, O and F, is left out, so its count can be short. That limit may run through a band here, so the marks and centres of Ge 4p may depend on it."]}, "run_times": {"this_property": ["Our DFT code, r²SCAN single point with density of states, 2 runs (20 atoms, 54 k-points, 420-point k-mesh for the density of states): 68 to 97 s each on 16 vCPUs (AMD EPYC).", "Of these, the runs added for the analysis of the shells (methods run: r²SCAN) used 18 vCPU-minutes.", "Of these, the runs added for the analysis of the band edges (methods run: r²SCAN) used 26 vCPU-minutes.", "A calculation may also rest on runs that weren't added for it."]}}